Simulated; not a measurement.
{"formula": "Cs(NH3)NH2", "space_group": "Pnma", "property": "band gap under pressure", "method": {"name": "r²SCAN, from cells of slightly less and more volume with the shape and atoms relaxed, at 0 K", "program": "dft", "known_error": "In our tests of r²SCAN on nine mostly stiff crystals without moments, the gap's dE/d ln V was on average 1.0 eV from the measured one and its dE/dP 7 meV per GPa, though a soft crystal's error per GPa can be many times that."}, "notes": ["The remaining notes are on the crystal's structure and ground state.", "The gap in r²SCAN is typically 20 to 30% too narrow, by our tests."], "caution": "The crystal's structure or ground state is in some doubt; see the notes after the results.", "structure": {"cell": {"a": 7.167, "b": 5.336, "c": 9.915}, "sites": [["Cs", "4c", 0.2205, 0.25, 0.071], ["N", "4c", 0.1426, 0.25, 0.376], ["N", "4c", 0.4945, 0.25, 0.7398], ["H", "4c", 0.1252, 0.25, 0.4784], ["H", "4c", 0.1362, 0.25, 0.756], ["H", "4c", 0.2849, 0.25, 0.3667], ["H", "8d", 0.0488, 0.5933, 0.2928]], "relaxed_in": "r²SCAN", "starting_structure": "a calculated one from the Materials Project"}, "values": {"gap_slope_with_pressure_meV_per_GPa": 282, "gap_slope_with_log_volume_eV": -3.84, "least_direct_gap_slope_with_log_volume_eV": -3.84, "hydrostatic_bulk_modulus_GPa": 13.6}, "ground_state": {"method": "r²SCAN", "program": "dft", "energy_above_hull_meV_per_atom": 0, "band_gap_eV": 3.14, "magnetic_order": "none"}, "notes_on_the_results": {"notes": ["With 2% less and more volume (steps of 0.02 in ln V), and the shape and atoms relaxed, the pressure changes by +0.29 and −0.25 GPa, which is a bulk modulus of 13.6 GPa. Each 1% of volume changes a by 0.53%, b by 0.19% and c by 0.28%.", "The r²SCAN gap changes by +79 meV when squeezed and by −75 meV when stretched, so dE/d ln V is −3.84 eV and dE/dP is 281.6 meV per GPa.", "The least direct gap changes by +79 meV when squeezed and by −75 meV when stretched, so its dE/d ln V is −3.84 eV and its dE/dP is 281.6 meV per GPa.", "The remaining notes are on the crystal's structure and ground state.", "Learned potentials relaxed some other structures of this formula and put them higher, and DFT didn't calculate them, so one may still be lower."]}, "run_times": {"this_property": ["r²SCAN relaxation in a fixed cell, 8 runs (32 atoms, 108 k-points): from 9 s (2 steps) to 22 s (5 steps) on 16 vCPUs (AMD EPYC), summing to 2.1 min.", "r²SCAN single point with band energies, 3 runs (32 atoms, 36 k-points, bands at 30 k-points): 6 to 9 s each on 16 vCPUs (AMD EPYC), summing to 23 s.", "Together these used 39 vCPU-minutes."]}}